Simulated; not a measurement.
{"formula": "MgSiO3", "space_group": "Pnma", "property": "elastic stiffness", "method": {"name": "r²SCAN, from the stresses under strains of about 1% with the atoms relaxed, at 0 K", "program": "dft", "known_error": "In our tests of r²SCAN on semiconductors and insulators without moments, the bulk modulus was typically 6% from the measured one (167 crystals), and the shear modulus 4%, mostly too high (57)."}, "notes": ["The constants are the independent ones, in Voigt's notation, with x along a and y in the plane of a and b.", "The first three moduli are a polycrystal's, as Hill's means of Reuss's and Voigt's bounds, and they give the sound speeds and the Debye temperature. The hydrostatic bulk modulus is a single crystal's, in the limit of zero pressure. The minimum conductivity is Cahill's estimate of what vibrations alone would carry in the same solid fully disordered, at high temperature, and isn't the crystal's.", "An elastically stable crystal can still have unstable vibrations.", "The remaining notes are on the crystal's structure and ground state.", "The measured crystal that matches it was made under high pressure, and may be only metastable at normal pressure.", "A real form can lie above another if it is made at high pressure or temperature. DFT can also misrank two forms, as r²SCAN puts rutile above anatase, and hcp Co above bcc.", "The gap in r²SCAN is typically 20 to 30% too narrow, by our tests."], "structure": {"cell": {"a": 4.933, "b": 6.899, "c": 4.774}, "sites": [["Mg", "4c", 0.0576, 0.25, 0.4849], ["Si", "4a", 0, 0, 0], ["O", "4c", 0.466, 0.25, 0.6034], ["O", "8d", 0.2015, 0.5534, 0.6965]], "relaxed_in": "r²SCAN", "starting_structure": "a measured one from the Crystallography Open Database"}, "values": {"bulk_modulus_GPa": 257, "shear_modulus_GPa": 177, "young_modulus_GPa": 432, "poisson_ratio": 0.22, "elastically_stable": true, "elastic_constants_GPa": {"C11": 545, "C12": 150, "C13": 126, "C22": 463, "C23": 137, "C33": 484, "C44": 177, "C55": 150, "C66": 204}, "density_g_per_cm3": 4.1, "hydrostatic_bulk_modulus_GPa": 256, "bulk_modulus_bounds_GPa": [256, 257], "shear_modulus_bounds_GPa": [176, 178], "universal_anisotropy_index": 0.07, "bulk_over_shear_modulus": 1.45, "young_moduli_along_x_y_z_GPa": [482, 399, 430], "linear_compressibilities_along_x_y_z_per_TPa": [1.14, 1.38, 1.38], "longitudinal_sound_speed_km_per_s": 11.0, "transverse_sound_speed_km_per_s": 6.57, "mean_sound_speed_km_per_s": 7.27, "debye_temperature_K": 1077, "minimum_lattice_thermal_conductivity_W_per_m_K": 3.3}, "measured": ["The measured bulk modulus is 253 GPa, at room temperature, by Brillouin scattering, on a single crystal (quoted by Fukui et al., Scientific Reports, 2016).", "The measured isotropic shear modulus is 172.9 GPa, extrapolated from high pressure, by Brillouin scattering, on a polycrystal (Murakami et al., Earth and Planetary Science Letters, 2007).", "The measured isotropic Poisson's ratio is 0.224, at 300 K, from sound speeds by Brillouin scattering, on a single crystal (assessed by Anderson, American Mineralogist, 1998).", "The measured hardness is 18 GPa, a Vickers hardness, at room temperature, by microhardness tests, on single crystals (Karato et al., Geophysical Research Letters, 1990).", "The measured longitudinal speed of sound is 11.03 km/s, at room temperature, by Brillouin scattering, on a single crystal (quoted by Aizawa et al., Geophysical Research Letters, 2004).", "The measured transverse speed of sound is 6.49 km/s, extrapolated from high pressure, by Brillouin scattering, on a polycrystal (Murakami et al., Earth and Planetary Science Letters, 2007).", "The measured Debye temperature is 1080 K, from sound speeds by Brillouin scattering, on a single crystal (assessed by Anderson, American Mineralogist, 1998).", "The measured elastic constants include C₁₁ = 528 GPa, C₁₂ = 146 GPa, C₁₃ = 125 GPa, C₃₃ = 481 GPa, C₄₄ = 182 GPa and C₆₆ = 200 GPa, at room temperature, by Brillouin light scattering, on a single crystal (quoted by Wehinger et al., arXiv:1509.06164, 2015). In this crystal's measurements the axes have been renamed where needed, so that they should be the calculated cell's. The papers may name them otherwise.", "Crystals usually soften as they warm, so a modulus that is measured at room temperature tends to lie below the true one at 0 K.", "A hardness depends on the load, and on the sample's defects and grain size.", "Measured: Debye temperature 1094 K (perovskite, from elastic constants, from room-temperature mean sound velocity).", "Measured: Poisson's ratio 0.2 (perovskite).", "Measured on MgSiO3 (phase not stated): Young's modulus 90 GPa (ceramic).", "Measured: bulk modulus 264 GPa (perovskite, 298 K, adiabatic, Brillouin scattering).", "Measured: bulk modulus 261 GPa (perovskite, powder, 300 K, Birch-Murnaghan fit to XRD P-V-T data).", "Measured: bulk modulus 264 GPa (perovskite, single crystal, Brillouin scattering).", "Measured: density 4.104 g/cm³ (perovskite).", "Measured: density 4.1 g/cm³ (perovskite, 298 K, magnesium end-member).", "Measured: density 4.108 g/cm³ (orthorhombic perovskite).", "Measured: longitudinal speed of sound 10.94 km/s (bridgmanite).", "Measured: longitudinal speed of sound 10.94 km/s (perovskite, 298 K, isotropic average).", "Measured: mean speed of sound 7.272 km/s (300 K, Debye average from Brillouin data of Yeganeh-Haeri).", "Measured: shear modulus 184.2 GPa (perovskite (GdFeO3 type), Hill average).", "Measured: shear modulus 177 GPa (perovskite, 298 K, Brillouin scattering).", "Measured: shear modulus 184.2 GPa (bridgmanite).", "Measured: transverse speed of sound 6.56 km/s (isotropic average of Brillouin elastic constants).", "Measured: transverse speed of sound 6.69 km/s (bridgmanite)."], "ground_state": {"method": "r²SCAN", "program": "dft", "energy_above_hull_meV_per_atom": 201, "magnetic_order": "none"}, "notes_on_the_results": {"notes": ["The remaining notes are on the crystal's structure and ground state.", "The crystal lies 201 meV per atom above another structure of this formula, a measured one (COD 1548551) in space group P2_1/c."]}, "run_times": {"this_property": ["r²SCAN relaxation in a fixed cell for the elastic constants, 6 runs (20 atoms, 120 k-points, 4 steps): 11 to 15 s each on 16 vCPUs (AMD EPYC), summing to 74 s."]}}